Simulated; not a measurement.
{"formula": "HfFeIrSn", "space_group": "F-43m", "property": "relaxed structure and formation energy", "method": {"name": "r²SCAN", "program": "dft", "known_error": "On magnetic metals in our tests, it missed measured formation enthalpies by 0.08 eV per atom and volumes by 2% on average. Its competing phases and elements may have used any of our builds. Put on one zero, their energies agreed within 0.13 meV per atom in nine of ten, but about one magnetic run in fifty ended in another state."}, "notes": ["A learned potential took the relaxation's first steps, and DFT finished it. No distortion of lower symmetry was looked for, except any that an order of spins or orbitals brings, so the crystal may be unstable against one.", "The values with spin–orbit coupling rest on a further run, with no atom moved and the spins started along c. All the others leave it out.", "The hull is built from a list of measured and predicted phases of these elements, in the same method. Most of those were relaxed by a learned potential and then loosely by DFT, which in a few left the potential's cell as it was.", "In our tests the cohesive energies of 22 transition metals missed by 0.4 eV per atom on average, and a compound carries its elements' errors in proportion.", "The states at the Fermi level are averaged over about 0.1 eV.", "Our list of phases has no other structure of this formula, so none was compared.", "r²SCAN puts the magnetic metals Cr, Fe and Co too low in energy beside many of their compounds, so one that has been made can seem unstable, most of all where that element is among its competing phases. In our tests, the formation energies of CoSb, Co₂P, Zr₂Co, HfCo₂, FeGe, FeSi and Cr₃Si lay about 0.1 to 0.2 eV per atom above measured ones, but those of Pt's alloys with Cr or Fe (CrPt₃, FePt, FePt₃ and Fe₃Pt) lay about as far below. r²SCAN puts grey tin, the reference for Sn, about 0.1 eV per atom too far below white tin, the metal (against the real difference in Mehl et al., arXiv:2010.07168). So a metal's formation energy can be about 0.1 eV too high for each Sn atom, as our fit to measured intermetallics also finds, with a wide scatter. That changes its energy above the hull only where elemental Sn is a competing phase.", "r²SCAN can give a metal moments that are too large, or that the real one lacks, and can choose the wrong order."], "caution": "Some of these results are doubtful; see the notes after them.", "values": {"formation_energy_eV_per_atom": -0.461, "energy_above_hull_meV_per_atom": 135, "cohesive_energy_eV_per_atom": 5.81, "band_gap_eV": 0.0, "states_at_fermi_level_per_eV_per_atom": 0.37, "unenhanced_sommerfeld_coefficient_mJ_per_K2_per_mol_of_atoms": 0.87, "density_g_per_cm3": 13.81, "volume_Å3_per_atom": 16.39, "magnetic_order": "antiferromagnetic", "kind_of_order_is_decided_in_this_method": true, "net_moment_μB_per_formula_unit": 0.0, "formation_energy_with_spin_orbit_eV_per_atom": -0.457, "band_gap_with_spin_orbit_eV": 0.0, "states_at_fermi_level_with_spin_orbit_per_eV_per_atom": 0.38, "dimensions_of_bonding": 3, "is_polar": false, "nearest_neighbours_Å": {"Fe–Sn": 2.77, "Hf–Fe": 2.77, "Hf–Ir": 2.77}, "neighbours": {"Hf": "4 Fe at 2.77 Å, 4 Ir at 2.77 Å and 6 Sn at 3.20 Å", "Fe": "4 Hf at 2.77 Å, 4 Sn at 2.77 Å and 6 Ir at 3.20 Å", "Ir": "4 Hf at 2.77 Å, 4 Sn at 2.77 Å and 6 Fe at 3.20 Å", "Sn": "4 Fe at 2.77 Å, 4 Ir at 2.77 Å and 6 Hf at 3.20 Å"}, "lowest_mixture_of_other_formulas": [{"formula": "HfIrSn", "space_group": "F-43m", "share_of_atoms": 0.75, "formation_energy_eV_per_atom": -0.794, "structure_is_from": "OQMD"}, {"formula": "Fe", "share_of_atoms": 0.25}], "energy_above_that_mixture_meV_per_atom": 135}, "structure": {"cell": {"a": 6.401}, "sites": [["Hf", "4a", 0, 0, 0], ["Fe", "4c", 0.25, 0.25, 0.25], ["Ir", "4d", 0.75, 0.75, 0.75], ["Sn", "4b", 0.5, 0.5, 0.5]], "relaxed_in": "r²SCAN", "before_relaxation": {"source": "a calculated one from the Open Quantum Materials Database", "space_group": "F-43m", "cell": {"a": 6.403}, "sites": [["Hf", "4a", 0, 0, 0], ["Fe", "4c", 0.25, 0.25, 0.25], ["Ir", "4d", 0.75, 0.75, 0.75], ["Sn", "4b", 0.5, 0.5, 0.5]]}}, "notes_on_the_results": {"notes": ["The formation energy is relative to hcp Hf, ferromagnetic bcc Fe, fcc Ir and grey Sn.", "In its magnetic order, a distortion strains the crystal by up to 0.5%, which is averaged out in the structure that is given."]}, "run_times": {"relaxation_and_ground_state": ["The learned potential PET-OMat, first guess at the structure, which DFT may not use (4 atoms): 9 s on 4 vCPUs (Intel Xeon).", "r²SCAN single point, 13 runs: from 9 s (4 atoms, 5×5×5 k-mesh, spin-polarised) to 84 s (8 atoms, 640 k-points, spin-polarised) on 4 vCPUs, summing to 6.1 min.", "r²SCAN single point (16 atoms, 216 k-points, spin-polarised, light settings): 12 s on 16 vCPUs (AMD EPYC).", "r²SCAN relaxation, 2 runs (4 atoms, 8×8×8 k-mesh, spin-polarised, 4 steps): 19 to 27 s each on 4 vCPUs (Intel Xeon).", "r²SCAN relaxation, 3 runs (spin-polarised, 5 steps): from 11 s (4 atoms, 15×15×15 k-mesh) to 21 s (8 atoms, 256 k-points) on 16 vCPUs, summing to 50 s.", "r²SCAN single point with band energies (8 atoms, 640 k-points, bands at 160 k-points, spin-polarised): 16 s on 16 vCPUs (AMD EPYC).", "r²SCAN single point with density of states (8 atoms, 245 k-points, 1,960-point k-mesh for the density of states, spin-polarised): 32 s on 16 vCPUs (Intel Xeon).", "r²SCAN+SOC single point with density of states (8 atoms, 245 k-points, 1,960-point k-mesh for the density of states): 64 s on 16 vCPUs (Intel Xeon).", "Together these used 75 vCPU-minutes."]}}